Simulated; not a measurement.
{"formula": "HgCd7Te8", "space_group": "F-43m", "property": "point defect", "of": {"defect": "N on Te's site", "site": ["Te", "16e", 0.375, 0.375, 0.375]}, "method": {"name": "HSE06 supercell at one k-point, with the atoms relaxed from where r²SCAN+rVV10 left them after a search in PBEsol, and corrected for its size, with r²SCAN+rVV10's changes of energy in a larger supercell of 128 atoms", "program": "VASP 6.6.1, with our DFT code for the band gap and the permittivities, and pydefect 0.10.1 for the correction", "known_error": "Only two deep acceptors' levels were checked, which were 0.06 and 0.13 eV deeper than measured; those tests had no larger supercell and no relaxation in the hybrid."}, "notes": ["Only the nearest neighbours are listed, so longer bonds may be left out. An element's sites are numbered in the order in which the structure lists them.", "A shallow level's depth isn't the hybrid's own, since the model takes its mass and permittivity from the study in r²SCAN.", "The remaining notes are on the crystal's structure and ground state.", "Without spin–orbit coupling, a narrow gap in r²SCAN+rVV10 of a compound of Sb, Te, Hg or Tl can be too wide as well as too narrow.", "With spin–orbit coupling a gap in r²SCAN+rVV10 is usually too narrow, so it needn't be nearer the real one than the gap without."], "caution": "Some of these results are doubtful; see the notes after them.", "values": {"host_band_gap_eV": 1.28, "stable_charges": [0, -1], "transition_levels": [{"charges": "0/-1", "above_valence_band_eV": 0.06, "below_conduction_band_eV": 1.22, "kind": "shallow acceptor"}]}, "structure": {"cell": {"a": 13.037}, "sites": [["Hg", "4a", 0, 0, 0], ["Cd", "4b", 0.5, 0.5, 0.5], ["Cd", "24g", 0.0003, 0.25, 0.25], ["Te", "16e", 0.375, 0.375, 0.375], ["Te", "16e", 0.8747, 0.8747, 0.8747]], "relaxed_in": "r²SCAN+rVV10", "starting_structure": "an ordered model of a disordered alloy, made by putting other elements into a structure from the Materials Project or the Crystallography Open Database and relaxing it with the learned potential PET-OMat"}, "ground_state": {"method": "r²SCAN+rVV10", "program": "our DFT code", "energy_above_hull_meV_per_atom": 2, "magnetic_order": "none"}, "notes_on_the_results": {"notes": ["Charges from +1 to −1 were calculated, in a supercell of 64 atoms whose images lie 13.0 Å apart. There, at one mean-value k-point, away from Γ, VASP relaxed 37 defect structures with PBEsol, and then, with r²SCAN+rVV10, the best at each charge that the defect held. A relaxation stops, often at its first step in the second functional, once it is predicted to gain under 4 meV more in the first or 8 meV in the second, and that gain is counted. One that runs out of steps may have up to 50 meV left. The size correction (after Kumagai and Oba) uses a static permittivity of 11.7. Each of two sites of Te had its own search through the charges. The numbers here are for the site Te1, on which the defect costs least in r²SCAN+rVV10, to within 0.05 eV, at a charge of −1.", "VASP then relaxed the perfect cell and four of the defect's structures in HSE06, on the same lattice but without dispersion forces. The perfect cell's atoms moved by up to 0.01 Å, which gained 0.00 eV, and the defect's structures were given the same moves beforehand. The valence-band top is the perfect cell's highest level, moved by r²SCAN's step from its k-point to the true top, and the gap of 1.3 eV is HSE06's by our DFT code. These values leave out spin–orbit coupling, which narrows the ground state's gap by 0.25 eV.", "With r²SCAN+rVV10, VASP also relaxed the states that are stable or nearly so in a larger supercell, of 128 atoms whose images lie 18.4 Å apart, and corrected them likewise. That changed their energies by −0.07 eV at −1. HSE06 wasn't run in that cell, and its energies at those charges are given the same changes.", "As the Fermi level rises through the gap, the defect's charge goes from 0 to −1. (0/−1) is shallow: no deeper state of its hole was found, and a hydrogen-like model with a calculated band mass of 0.56 free-electron masses binds it by roughly 0.055 eV. No positive state was found to be stable in the gap (though the crossing (+1/−1) lies only 0.12 eV inside the valence band).", "Counting from the valence-band top, the study from r²SCAN+rVV10's energies, in the same gap, has (0/−1) shallow, about 0.055 eV from the valence-band top by a hydrogen-like model.", "At a charge of −1, it has 4 Cd at 2.19 Å, where Te had 4 Cd at 2.82 Å.", "At a charge of +1 it can rearrange, but the best such structure that was found misses being stable by 0.30 eV where it comes nearest: it has 1 Te at 2.15 Å and 3 Cd at 2.26 Å, where Te had 4 Cd at 2.82 Å (of which 1 Cd is now 4.85 Å away), and lies 1.4 Å off the site, and one Te atom has moved 1.2 Å towards the defect's site.", "The defect's own relaxation in HSE06 gained 0.02 eV at +1, 0.13 eV at 0 and 0.00 eV at −1.", "The levels on the other site are only for information, and are from r²SCAN+rVV10's energies in the first supercell, counted from HSE06's valence-band top. On Te2 it costs 0.09 eV more in mid-gap, and has (0/−1) shallow, about 0.055 eV from the valence-band top by a hydrogen-like model.", "These further numbers aren't settled. Another state at a charge of 0 isn't counted, since some of the charge is in a band. If it is counted, then by HSE06's own states, at +1, 0 and −1, (0/−1) lies 0.03 eV above the valence-band top. The energy of so spread a hole depends on the cell. At its one k-point, the perfect crystal's highest filled level lies 0.11 eV below the valence-band top, and the hole gains up to 0.06 eV by exchange with itself.", "The remaining notes are on the crystal's structure and ground state.", "The ground state's band edges weren't searched for again with spin–orbit coupling, so its gap with that may be too wide."]}, "run_times": {"this_property": ["Our DFT code, r²SCAN single point, 2 runs (16 atoms): 5 s (16 k-points) and 16 s (4×4×4 k-mesh) on 4 vCPUs (AMD EPYC).", "Our DFT code, r²SCAN single point with band energies (16 atoms, 4×4×4 k-mesh, bands at 20 k-points): 15 s on 16 vCPUs (AMD EPYC).", "Our DFT code, r²SCAN single point with band energies, 2 runs (16 atoms, 4×4×4 k-mesh): 23 s (bands at 2 k-points) and 26 s (bands at 4 k-points) on 4 vCPUs (AMD EPYC).", "Our DFT code, HSE06 single point with band energies (16 atoms, 3×3×3 k-mesh, bands at 1 k-point): 93 s on 16 vCPUs (AMD EPYC).", "Our DFT code, r²SCAN DFPT Γ-point phonons, permittivity and Born charges with their ground state (16 atoms, 4×4×4 k-mesh, further k-points of its own for the field's response): 3.0 min on 16 vCPUs (AMD EPYC).", "pydefect, finite-size charge corrections, 39 runs: 2 to 3 s each on 4 vCPUs, summing to 89 s.", "Its runs, timed or not, include those on the perfect crystal, and the semilocal search for the defect's structures."]}}